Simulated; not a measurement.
{"material": "amorphous As₃₀Si₂₄Te₂₆Se₂₀", "nominal_atomic_percent": {"As": 30.0, "Se": 20.0, "Si": 24.0, "Te": 26.0}, "how_its_cells_were_made": "A learned potential (a NEP) cooled 6 melts of about 100 atoms (starting temperature 1200 K) at 0.7 K/ps, under 0.3 GPa, and another, PET-MAD, annealed them. VASP, in r²SCAN+rVV10 without spin, then relaxed each glass's atoms and volume at 0 K. The melts were cooled under a load, which was chosen to bring six trial glasses near their measured densities. So fast a quench leaves more disorder than a real glass has, and the composition may really crystallise or unmix.", "cell": "Number 6 of 6. One cell's values scatter about the glass's.", "atoms_in_the_cell": {"As": 30, "Se": 20, "Si": 24, "Te": 26}, "structure": {"method": "A learned potential's quench, last relaxed in r²SCAN+rVV10 by our DFT code.", "cubic_cell_side_angstrom": 14.584, "positions_angstrom": {"As": [[11.41, 9.76, 2.21], [4.43, 0.18, 4.73], [11.58, 2.98, 8.64], [12.51, 6.48, 7.53], [14.21, 8.19, 7.0], [1.92, 7.21, 7.1], [1.88, 1.18, 10.82], [13.15, 0.31, 9.75], [8.44, 3.39, 6.94], [13.07, 13.16, 0.28], [11.08, 1.51, 10.56], [4.22, 2.54, 13.68], [9.61, 8.32, 8.9], [2.85, 8.27, 13.85], [10.45, 0.8, 14.27], [12.61, 9.83, 4.37], [9.37, 13.92, 4.59], [8.25, 13.42, 1.19], [11.18, 13.07, 6.0], [11.29, 13.36, 13.08], [1.1, 2.01, 5.99], [8.51, 4.75, 10.6], [0.13, 2.21, 9.4], [9.42, 8.34, 2.66], [10.22, 12.83, 2.55], [1.44, 5.21, 8.45], [11.76, 3.47, 11.89], [5.08, 4.81, 13.15], [9.85, 4.81, 8.48], [11.71, 0.05, 1.74]], "Se": [[10.19, 4.69, 3.24], [6.51, 5.52, 2.75], [0.89, 12.27, 11.91], [0.87, 4.5, 12.47], [9.57, 10.1, 13.84], [1.05, 12.75, 8.22], [13.41, 7.44, 10.79], [14.48, 6.88, 1.74], [3.66, 10.5, 6.69], [4.32, 12.12, 10.13], [12.79, 3.46, 0.96], [5.58, 8.53, 9.12], [7.26, 2.12, 3.02], [1.3, 1.28, 0.09], [1.91, 5.9, 5.04], [7.37, 8.06, 5.88], [7.16, 11.38, 7.87], [7.03, 11.29, 4.09], [13.76, 9.49, 14.04], [8.88, 3.87, 0.1]], "Si": [[8.18, 9.51, 0.99], [10.17, 1.75, 7.18], [9.27, 12.38, 13.88], [0.09, 14.42, 11.55], [7.12, 11.43, 1.78], [1.96, 2.48, 12.82], [5.06, 10.67, 8.47], [12.33, 2.14, 13.72], [13.86, 5.69, 9.35], [0.78, 4.35, 6.31], [13.99, 0.47, 13.7], [7.5, 9.1, 7.97], [3.24, 2.21, 5.01], [4.44, 9.21, 0.82], [14.17, 8.97, 9.25], [8.2, 4.06, 2.3], [12.69, 8.12, 0.97], [2.87, 12.64, 6.77], [2.04, 11.7, 10.01], [0.92, 8.64, 0.67], [13.86, 3.87, 10.87], [10.84, 4.66, 1.04], [5.55, 3.61, 3.57], [8.51, 9.56, 4.52]], "Te": [[7.63, 1.05, 12.76], [10.38, 10.47, 10.21], [3.23, 3.13, 2.66], [11.03, 6.75, 14.25], [11.37, 1.12, 4.99], [7.83, 13.01, 11.91], [4.9, 11.7, 0.64], [1.5, 10.39, 2.39], [12.74, 11.08, 8.98], [10.52, 10.14, 6.01], [3.33, 5.89, 0.23], [1.93, 9.22, 10.14], [6.27, 4.87, 9.16], [5.08, 3.61, 6.03], [7.32, 1.99, 8.86], [12.93, 4.66, 5.67], [8.83, 7.28, 11.17], [6.48, 7.92, 0.08], [2.19, 13.33, 4.48], [5.13, 1.34, 11.57], [9.27, 14.29, 8.26], [14.5, 2.24, 3.71], [3.99, 5.1, 10.79], [4.59, 14.36, 7.34], [13.18, 12.43, 4.3], [3.57, 8.76, 3.17]]}}, "density": {"method": "The volume that VASP's r²SCAN+rVV10 gave after the learned potential's quench.", "known_error": "It was about 4% under the measured density in 32 chalcogenide glasses and films.", "g_per_cm3": 4.19}, "thermal_conductivity": {"method": "Calculated by the harmonic theory of Allen and Feldman, in r²SCAN+rVV10 without spin, by our plane-wave PAW DFT code. That relaxed the cell's atoms again at its volume, to 0.003 eV/Å, and found its force constants by perturbation theory, at 300 eV and Γ. They were interpolated to 4×4×4 wavevectors, with the long-ranged forces of the Born charges. A mode's diffusivity sums its couplings to the others by the heat flux, and we gave that sum's delta function a Gaussian's standard deviation of 0.45 meV, which is four spacings of the lower half of the modes. The modes have Bose–Einstein statistics, and the structure is frozen at every temperature. Anharmonicity, the long free paths of sound waves, any electrons' heat and a film's interfaces are left out.", "known_error": "It usually reads low, and it failed its check on changes. For about 35 chalcogenide glasses and films at room temperature, it gave a median of about 0.75 of the measured value, and 0.6 to 1.15 for eight in ten. Most bulk selenides read about 0.7, as did Ge₂Sb₂Te₅, the best-measured film, while one laboratory's films and two Te-rich glasses mostly read high. It followed the changes among bulk Ge–Ga–Se glasses, but among like tellurides it did worse than assuming none. Other temperatures are unchecked, and many such glasses soften or crystallise below 600 K.", "at_300_k_w_per_m_k": 0.127, "along_x_y_and_z_at_300_k_w_per_m_k": [0.151, 0.125, 0.104], "by_temperature_w_per_m_k": {"100 K": 0.113, "150 K": 0.12, "200 K": 0.123, "250 K": 0.126, "300 K": 0.127, "400 K": 0.128, "500 K": 0.129, "600 K": 0.129}}, "dielectric_response": {"method": "Perturbation theory in r²SCAN+rVV10 by our DFT code, on one shifted k-point, with the ions' part from the harmonic modes at Γ. One soft mode can dominate that part in a cell.", "known_error": "These weren't checked against measurements, and defect levels in a quenched cell's gap can inflate them. In 99 chalcogenide cells the electronic constant was a median 6% above that of a method in VASP, and the static one 9%.", "electronic_dielectric_constant": 8.53, "static_dielectric_constant": 11.5, "mean_born_charges_e": {"As": -0.03, "Se": -1.4, "Si": 1.84, "Te": -0.59}}, "run_times": ["r²SCAN+rVV10 relaxation, perturbation theory with a field and Allen–Feldman sums in our DFT code (100 atoms): 874 s on 16 vCPUs (AMD EPYC)."]}